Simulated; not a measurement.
{"formula": "LuCu3Fe4O12", "space_group": "Im-3", "property": "magnetic ground state among collinear orders", "method": {"name": "r²SCAN+U (U = 3 eV on Cu and 2.5 eV on Fe)", "program": "dft", "known_error": "On oxides and halides with a U in our tests, it told rightly whether a magnet has a net moment or is an antiferromagnet in 158 of 184, missed measured ordered moments by 0.3 μB on average, and gave an order to 10 of 11 that really have none. Its competing phases and elements may have used one too. Put on one zero, their energies agreed within 0.13 meV per atom in nine of ten, but about one magnetic run in fifty ended in another state."}, "notes": ["The moments are spins alone, and a site's is that within a sphere whose radius is about 0.4 of its atom's shortest bond.", "The measured crystal that matches it was made under high pressure, and may be only metastable at normal pressure.", "In our tests on oxides, the gap in r²SCAN with a U missed measured ones by 0.5 eV on average, and was about as often too wide as too narrow."], "caution": "Some of these results are doubtful; see the notes after them.", "values": {"magnetic_order": "antiferromagnetic", "kind_of_order_is_decided_in_this_method": true, "net_moment_μB_per_formula_unit": 0.0, "site_moments_μB": {"Fe": [3.89, -3.89]}, "list_of_orders_from_another_structure_or_filling": [{"order": "parallel spins on Fe with Cu opposed", "energy_meV_per_magnetic_atom": 0}, {"order": "spins opposed in 1/3 of the Fe–Fe pairs at 3.65 Å and half at 5.17 Å", "energy_meV_per_magnetic_atom": 44}, {"order": "parallel spins on Fe with Cu opposed and other moments on Cu", "energy_meV_per_magnetic_atom": 81}, {"order": "spins opposed in 1/3 of the Fe–Fe pairs at 3.65 Å and 2/3 at 5.17 Å", "energy_meV_per_magnetic_atom": 97}, {"order": "the ground state's order (spins opposed in all of the Fe–Fe pairs at 3.65 Å and none at 5.17 Å)", "energy_meV_per_magnetic_atom": 188}]}, "structure": {"cell": {"a": 7.353}, "sites": [["Lu", "2a", 0, 0, 0], ["Cu", "6b", 0, 0.5, 0.5], ["Fe", "8c", 0.25, 0.25, 0.25], ["O", "24g", 0, 0.1646, 0.3065]], "relaxed_in": "r²SCAN+U (U = 3 eV on Cu and 2.5 eV on Fe)", "starting_structure": "a measured one from the Crystallography Open Database"}, "ground_state": {"method": "r²SCAN+U", "program": "dft", "energy_above_hull_meV_per_atom": 66}, "notes_on_the_results": {"notes": ["By their coarse meshes of k-points, the list's energies can be several meV off.", "The runs in the list of orders had another structure, spin state or filling of the orbitals than the ground state, so their energies don't measure the coupling of its spins.", "Spins are opposed in all of the Fe–Fe pairs at 3.68 Å and in none at 5.20 Å. The spins form alternating (111) layers, 2.1 Å apart.", "This is the lowest state found from 11 collinear starts. The list's distances and energies, per Fe, are from rougher runs with fewer k-points, on the structure relaxed from parallel spins. With the two compared states relaxed and with the full k-points, this state lies 41 meV per Fe below the state whose large Fe spins are parallel. The list leaves out further states, from +130 up.", "This order ends lower than in the list, after a relaxation that shifts atoms by up to 0.10 Å.", "The electrons with a U may settle in several states, and this is the lowest that a search found in this cell."]}}